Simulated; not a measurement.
{"formula": "In2GaI3", "space_group": "Immm", "property": "Bader charges", "method": {"name": "r²SCAN+rVV10, with Bader's analysis of the density", "program": "our DFT code", "known_error": "In our tests on over 100 crystals, our DFT code's and VASP's mean charges of an element differed by 0.01 e in the median, and by about 0.3 e at most, in perchlorates, where our DFT code's match a calculation with all the electrons."}, "notes": ["A Bader charge is not an oxidation state: in a salt it's usually smaller, and in an alloy it also counts how the atoms share the space.", "Our own script averages the atoms' charges, and gives any maximum of the density on a bond between two like atoms of a non-metal or metalloid to those atoms.", "The values leave out spin–orbit coupling.", "The remaining notes are on the crystal's structure and ground state.", "The gap of a halide in r²SCAN+rVV10 is typically 25 to 35% too narrow, by our tests."], "values": {"mean_charges_e": {"In": 0.62, "Ga": 0.56, "I": -0.6}, "mean_basin_volumes_Å3": {"In": 31.5, "Ga": 25.4, "I": 47.6}}, "structure": {"cell": {"a": 4.725, "b": 6.764, "c": 14.477}, "sites": [["In", "4i", 0, 0, 0.3309], ["Ga", "2a", 0, 0, 0], ["I", "2d", 0.5, 0, 0.5], ["I", "4j", 0.5, 0, 0.1552]], "relaxed_in": "r²SCAN+rVV10", "starting_structure": "a calculated one from the Alexandria database"}, "ground_state": {"method": "r²SCAN+rVV10", "program": "our DFT code", "energy_above_hull_meV_per_atom": 94, "magnetic_order": "none"}, "run_times": {"this_property": ["Our DFT code, r²SCAN+rVV10 single point with Bader charges (6 atoms, 200 k-points): 35 s on 4 vCPUs (Intel Xeon)."]}}